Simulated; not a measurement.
{"formula": "CaGd2O4", "space_group": "Fd-3m", "property": "refractive index and optical absorption", "method": {"name": "r²SCAN by independent particles, moved to HSE06's gap, without excitons, local fields, phonons or spin–orbit coupling", "program": "dft", "known_error": "We have no test on magnets, and in our tests on 54 other crystals with direct gaps over 1.2 eV, it missed the refractive index measured below the gap by 3% on average."}, "notes": ["In a magnet one shift for all transitions is crude, and those within an ion's own shell, which colour many such crystals, are missing. Its magnetic order, with its orbitals, has less symmetry than the given structure, and so adds to any difference between polarisations. Domains, or warmth, would average that part out. r²SCAN misplaces the f levels of Gd, so the transitions from or to them are unreliable.", "The remaining notes are on the crystal's structure and ground state.", "The gap in r²SCAN is typically 20 to 30% too narrow, by our tests.", "r²SCAN can choose the wrong magnetic order, or give one to a crystal that really has none."], "caution": "Some of these results are doubtful; see the notes after them.", "values": {"refractive_index_at_long_wavelengths": 1.88, "electronic_permittivity": 3.54, "refractive_index_at_589_nm": 1.91, "abbe_number": 38, "onset_of_direct_absorption_at_1_per_μm_eV": 5.52, "onset_above_band_gap_eV": 0.17, "onset_of_direct_absorption_at_10_per_μm_eV": 5.81, "direct_absorption_at_589_nm_per_μm": 0, "efficiency_of_an_ideal_solar_cell_0.5_μm_thick_by_direct_absorption_percent": 0.0}, "structure": {"origin_choice": 2, "cell": {"a": 9.734}, "sites": [["Ca", "8a", 0.125, 0.125, 0.125], ["Gd", "16d", 0.5, 0.5, 0.5], ["O", "32e", 0.262, 0.262, 0.262]], "relaxed_in": "r²SCAN", "starting_structure": "a calculated one from the Materials Project"}, "ground_state": {"method": "r²SCAN", "program": "dft", "energy_above_hull_meV_per_atom": 78, "magnetic_order": "antiferromagnetic"}, "notes_on_the_results": {"notes": ["Every transition is moved up by 1.10 eV, which makes the least direct gap 5.49 eV, as in HSE06. The band gap in HSE06 is 5.36 eV, and without phonons nothing is absorbed between the two.", "The transition across r²SCAN's least direct gap, at Γ, is allowed: its Kane energy 2|p|²/m is 1.82 eV, as a mean over polarisations. That is summed over the 3 transitions within about 0.03 eV of the lowest. Another strong transition lies only 0.14 eV higher, and isn't counted.", "Some polarisation reaches 1 per μm at 5.51 eV, and at 5.66 eV all of them do, a spread of 0.16 eV.", "Up to 12 eV, the mean ε₂, smoothed, has peaks of 3.5 at 6.8 eV and 4.5 at 8.9 eV.", "The order of its spins splits polarisations that the given structure makes alike, so the spread of the onsets is unsure, and the birefringence may owe something to that order.", "The onsets share the error of HSE06's gap. In our tests on crystals other than halides to which it gave 4 to 6 eV, HSE06 missed 14 measured band gaps by 0.4 eV on average, nearly always too narrow, and 28 edges of absorption by as much, either way."]}, "run_times": {"this_property": ["HSE06 single point with band energies (14 atoms, 3×3×3 k-mesh, bands at 2 k-points, spin-polarised): 29 s on 16 vCPUs (AMD EPYC).", "r²SCAN single point with independent-particle optics, 2 runs (14 atoms, 6×6×6 k-mesh, spin-polarised): 35 s (1 k-point for the optics, 85 empty bands) and 5.4 min (106 empty bands) on 16 vCPUs (AMD EPYC).", "Together these used 1.7 vCPU-hours."]}}